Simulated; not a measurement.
{"formula": "Ca7NbSi4O17F", "space_group": "Pc", "property": "large polarons", "method": {"name": "r²SCAN, by Fröhlich's model and Feynman's solution of it, from the band masses, the Born charges and the vibrations at Γ", "program": "dft", "known_error": "In our tests on six simple semiconductors and halides, the electrons' coupling lay within 20% of the value that follows from measurements in five (listed by Devreese, arXiv:cond-mat/0004497) and was half of it in CuCl (whose measured phonon we took from memory), and holes, edges of d or f bands and compounds of Pb, Bi or Po weren't tested."}, "notes": ["Masses are in electron masses, at the polar phonons' energy from each band edge, and α is the Fröhlich coupling. The model leaves out short-range forces, which can trap a carrier whatever its α.", "Here k is in the reciprocal vectors of the cell that is given.", "The remaining notes are on the crystal's structure and ground state.", "In a wide-gap oxide of Ti, V, Nb, Ta, Mo or W, the gap in r²SCAN is typically 0 to 15% below the measured edge of absorption, by our tests."], "caution": "Some of these results are doubtful; see the notes after them.", "structure": {"cell": {"a": 7.382, "b": 10.436, "c": 10.824, "beta": 109.7}, "sites": [["Ca", "2a", 0, 0.1197, 0], ["Ca", "2a", 0.1358, 0.3345, 0.7345], ["Ca", "2a", 0.2054, 0.1479, 0.3773], ["Ca", "2a", 0.3299, 0.3643, 0.152], ["Ca", "2a", 0.5132, 0.1294, 0.9783], ["Ca", "2a", 0.647, 0.3466, 0.7478], ["Ca", "2a", 0.7135, 0.1677, 0.3908], ["Nb", "2a", 0.8258, 0.3603, 0.1271], ["Si", "2a", 0.0321, 0.4321, 0.4495], ["Si", "2a", 0.3347, 0.0535, 0.6924], ["Si", "2a", 0.4492, 0.4458, 0.4323], ["Si", "2a", 0.8959, 0.0581, 0.7018], ["O", "2a", 0.0158, 0.2805, 0.4687], ["O", "2a", 0.0565, 0.2629, 0.1862], ["O", "2a", 0.1131, 0.0306, 0.6942], ["O", "2a", 0.2602, 0.4733, 0.4776], ["O", "2a", 0.3155, 0.002, 0.5481], ["O", "2a", 0.3912, 0.2021, 0.727], ["O", "2a", 0.4181, 0.4694, 0.8011], ["O", "2a", 0.4561, 0.0348, 0.3138], ["O", "2a", 0.4541, 0.2974, 0.3941], ["O", "2a", 0.6244, 0.4877, 0.5627], ["O", "2a", 0.6418, 0.271, 0.1788], ["O", "2a", 0.7518, 0.2797, 0.9635], ["O", "2a", 0.7622, 0.0058, 0.5608], ["O", "2a", 0.8745, 0.2091, 0.7253], ["O", "2a", 0.9067, 0.4871, 0.3052], ["O", "2a", 0.9031, 0.0236, 0.3302], ["O", "2a", 1.0053, 0.4953, 0.0756], ["F", "2a", 0.233, 0.2528, 0.9564]], "relaxed_in": "r²SCAN", "starting_structure": "a measured one from the Crystallography Open Database"}, "values": {"electron_frohlich_coupling": null, "electron_polaron_binding_meV": null, "electron_polaron_mass_m_e": null, "hole_frohlich_coupling": 12.0, "hole_polaron_binding_meV": null, "hole_polaron_mass_m_e": null, "mean_longitudinal_polar_phonon_meV": 58}, "ground_state": {"method": "r²SCAN", "program": "dft", "energy_above_hull_meV_per_atom": 0, "magnetic_order": "none"}, "notes_on_the_results": {"notes": ["ε∞ is 2.99 and ε₀ is 11.4, and 1/ε∞ − 1/ε₀, as a mean over directions, is 0.246. The longitudinal polar modes that screen most lie between 28 and 131 meV. One mean stands for them only roughly.", "Electrons, at the zone-boundary point k = (0, 0.5, 0): their bands are flat in some direction, so they have no mass, and the model doesn't apply.", "Holes, at the zone-boundary point k = (0.5, 0.5, 0): the conductivity mass is 5.4, and α uses ⟨√m⟩² = 9.4. Summed over the polar modes, α is 11.97, and with a mean phonon of 59 meV the length √(ħ/2mω) is 2.6 Å. The polaron is bound by 1060 meV, and its mass is 20000. With the band's anisotropy, the coupling is taken to add to the polaron's mass as α = 21.34 would in a round band. By direction and band, the masses run from about 1.9 to 56 or more, so one mass stands for them only roughly. The polaron's binding and mass count as no value, since so strongly coupled a carrier may well trap itself and hop, which a large polaron's model doesn't describe."]}, "run_times": {"this_property": ["r²SCAN DFPT Γ-point phonons, permittivity and Born charges with their ground state (60 atoms, 20 k-points, further k-points of its own for the field's response): 9.6 min on 16 vCPUs (AMD EPYC).", "r²SCAN single point with band energies, 2 runs (60 atoms, 20 k-points, bands at 105 k-points): 3.1 to 4.3 min each on 16 vCPUs (Intel Xeon).", "Together these used 4.5 vCPU-hours."]}}